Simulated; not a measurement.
{"formula": "Ba3Sc2H2O5", "space_group": "I4/mmm", "property": "band gap", "method": {"name": "HSE06, without phonons or spin–orbit coupling, but for the values that name the coupling", "program": "dft", "known_error": "In our tests on crystals other than halides to which it gave 4 to 6 eV, HSE06 missed 14 measured band gaps by 0.4 eV on average, nearly always too narrow, and 28 edges of absorption by as much, either way."}, "notes": ["HSE06's band edges were sought on its k-mesh, at points where the ground state's bands lie at or near their edges, and where its own levels pointed to a narrower gap. So a place that symmetry doesn't fix is usually taken from those bands, and is only rough.", "Coordinates of k are in the reciprocal axes of the conventional cell."], "values": {"band_gap_eV": 4.96, "gap_type": "indirect", "valence_top_at": "near k = (0.22, 0, 0)", "conduction_bottom_at": "near k = (0.35, 0.35, 0.17)", "least_direct_gap_eV": 5.08, "least_direct_gap_at": "zone-boundary point k = (0.5, 0.5, 0)", "band_gap_with_spin_orbit_eV": 4.95}, "structure": {"cell": {"a": 4.161, "c": 22.528}, "sites": [["Ba", "2a", 0, 0, 0], ["Ba", "4e", 0, 0, 0.1728], ["Sc", "4e", 0, 0, 0.4113], ["O", "2b", 0, 0, 0.5], ["O", "8g", 0, 0.5, 0.0997], ["H", "4e", 0, 0, 0.3022]], "relaxed_in": "r²SCAN", "starting_structure": "a calculated one, made by putting other elements into a structure from the Materials Project or the Crystallography Open Database and relaxing it with the learned potential PET-OMat"}, "ground_state": {"method": "r²SCAN", "program": "dft", "energy_above_hull_meV_per_atom": 0, "band_gap_eV": 4.15, "magnetic_order": "none"}, "notes_on_the_results": {"notes": ["The gap with spin–orbit coupling is HSE06's, less the 0.01 eV that the coupling takes from the gap in r²SCAN on this structure."]}, "run_times": {"this_property": ["HSE06 single point with band energies (12 atoms, 25 k-points, bands at 6 k-points): 11 s on 16 vCPUs (AMD EPYC).", "r²SCAN+SOC single point with band energies (12 atoms, 49 k-points, with a search for the band edges over many further k-points): 16 s on 16 vCPUs (AMD EPYC).", "Together these used 7.2 vCPU-minutes.", "Of these, the runs added for a study of the band edges with spin–orbit coupling (methods run: r²SCAN+SOC) used 4.3 vCPU-minutes.", "A calculation may also rest on runs that weren't added for it."]}}